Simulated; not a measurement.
{"formula": "SrNb2O4", "space_group": "Pbcm", "property": "dielectric response", "method": {"name": "r²SCAN perturbation theory, at 0 K", "program": "dft"}, "notes": ["In our tests on crystals that have gaps under 1.5 eV and no Pb or Bi, the electronic permittivity was up to 40% off.", "The indices and the reflectance, at normal incidence, hold well below the gap and above the vibrations, and the polarisability is by Clausius and Mossotti's relation. A single permittivity is a mean over directions, and the single index and the reflectance follow from the mean electronic permittivity. The principal indices are listed lowest first, and the birefringence is their spread.", "Tensors have x along a and y in the plane of a and b, and a Born tensor is that of the atom at its site's listed position, with a row for each direction of the field. An element's sites are numbered in the structure's order.", "The listed frequencies are harmonic, at Γ and transverse, with each degenerate set given once. Stability away from Γ wasn't calculated.", "The remaining notes are on the crystal's structure and ground state.", "The gap in r²SCAN is typically 20 to 30% too narrow, by our tests."], "caution": "Some of these results are doubtful; see the notes after them.", "structure": {"cell": {"a": 5.092, "b": 12.537, "c": 5.879}, "sites": [["Sr", "4d", 0.1987, 0.0036, 0.25], ["Nb", "4c", 0.3454, 0.25, 0], ["Nb", "4d", 0.1572, 0.7472, 0.25], ["O", "4d", 0.4876, 0.6461, 0.25], ["O", "4d", 0.4886, 0.8507, 0.25], ["O", "8e", 0.0093, 0.1445, 0.5044]], "relaxed_in": "r²SCAN", "starting_structure": "a calculated one from the Materials Project"}, "values": {"static_permittivity": 11.7, "electronic_permittivity": 7.86, "ionic_permittivity": 3.83, "refractive_index": 2.8, "principal_refractive_indices": [2.044, 3.112, 3.12], "birefringence": 1.076, "reflectance_below_the_gap": 0.225, "electronic_polarisability_Å3_per_formula_unit": 15.6, "static_permittivity_tensor": [[13.0, 0, 0], [0, 7.99, 0], [0, 0, 14.1]], "electronic_permittivity_tensor": [[9.73, 0, 0], [0, 4.18, 0], [0, 0, 9.68]], "born_charges_e": [{"site": "Sr", "mean": 2.77, "tensor": [[2.03, 0.01, 0], [0.02, 4.31, 0], [0, 0, 1.98]]}, {"site": "Nb1", "mean": 2.13, "tensor": [[2.45, 0, 0], [0, 1.25, 0.13], [0, 0.22, 2.67]]}, {"site": "Nb2", "mean": 2.17, "tensor": [[2.74, -0.08, 0], [-0.03, 1.24, 0], [0, 0, 2.54]]}, {"site": "O1", "mean": -1.78, "tensor": [[-1.94, 0.21, 0], [0.25, -1.61, 0], [0, 0, -1.81]]}, {"site": "O2", "mean": -1.74, "tensor": [[-1.9, 0.34, 0], [0.26, -1.58, 0], [0, 0, -1.72]]}, {"site": "O3", "mean": -1.78, "tensor": [[-1.69, -0.03, 0.06], [-0.01, -1.8, 0.04], [0.08, 0.06, -1.83]]}], "infrared_active_frequencies_cm-1": [100, 109, 128, 224, 229, 232, 244, 254, 259, 276, 342, 354, 409, 416, 427, 430, 437, 449, 460, 461, 471, 475, 477, 483, 488, 518, 546, 556, 588, 633, 656], "permittivity_that_each_adds": [0.61, 0.0, 0.28, 0.83, 0.0, 0.0, 0.0, 0.0, 0.09, 0.04, 0.0, 0.0, 0.0, 0.0, 0.33, 0.31, 0.01, 0.31, 0.36, 0.14, 0.01, 0.0, 0.04, 0.0, 0.09, 0.01, 0.01, 0.07, 0.0, 0.29, 0.0], "other_optical_frequencies_cm-1": [44, 62, 87, 134, 144, 148, 153, 154, 165, 174, 236, 246, 256, 259, 270, 270, 276, 330, 331, 343, 354, 401, 402, 406, 415, 419, 421, 428, 429, 442, 443, 444, 449, 454, 458, 459, 464, 470, 471, 477, 480, 484, 507, 513, 514, 534, 546, 565, 650, 700], "highest_polar_longitudinal_frequency_cm-1": 702}, "ground_state": {"method": "r²SCAN", "program": "dft", "energy_above_hull_meV_per_atom": 0, "magnetic_order": "none"}, "notes_on_the_results": {"notes": ["The k-mesh may be coarse for the vibrations. It wasn't refined further, since a small error in their forces would change the static permittivity by under 4%.", "Of the 3.83 that the ions add to the mean permittivity, 0.83 comes from the vibration at 224 cm⁻¹ (kinetic energy 63% Sr, 25% Nb and 11% O), 0.61 from that at 100 cm⁻¹ (72% Sr and 22% Nb) and 0.36 from that at 460 cm⁻¹ (89% O and 11% Nb). The polar vibrations' mean frequency, weighted by what each adds and taken over inverse squares, is 190 cm⁻¹.", "The lowest optical vibration's kinetic energy is 76% Nb and 24% O, and the highest one's 80% O and 20% Nb.", "The structure's symmetry forbids piezoelectricity."], "on_the_method": {"known_error": "In our tests against measurements, in r²SCAN, electronic permittivities over 5, in transition metals' compounds, were typically 16% too high (12 crystals), and static ones under 20 in those compounds were 13% off (10, mostly measured at room temperature)."}}, "run_times": {"this_property": ["r²SCAN DFPT Γ-point phonons, permittivity and Born charges with their ground state (28 atoms, 48 k-points, further k-points of its own for the field's response): 2.4 min on 16 vCPUs (AMD EPYC)."]}}